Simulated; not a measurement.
{"series": "Loss of a proton from Hf(IV) with 1 × catecholate, at a net charge of q", "what_changes": "the net charge q, by protons", "about": "These values are gathered from the members' own records, and the series may have further members that aren't given here. A pair of members is compared in the methods that have both. The methods disagree on it if two put it in opposite orders, each by more than any stated margin, and it's otherwise too close to tell if one is within that margin. Signs are counted likewise. A percentage is null where the mean size is within the margin. Agreement between methods doesn't show that they're right.", "quantities": [{"quantity": "pKa, with 12 outer waters", "methods_and_checks": ["Single points in def2-TZVPD and SMD water, with any CCSD(T) in a local approximation (DLPNO) and near its basis limit, on B3LYP-D4's structures and vibrations of the lowest forms that a learned potential proposed, at 25 °C. Any CCSD(T) has ωB97M-V's outer waters. All methods share their arrangements, which scatter by about 6 kJ/mol a solute, so small differences between members may be chance. Against 183 pKa values of complexes and oxoacids that were measured, or follow from measured constants, ωB97M-V's values with 12 outer waters were 1.6 powers of ten off on average (26% of their mean size), with a mean error of −0.3. The other methods' average misses were: PBE0-D3(BJ) 2.2, r²SCAN-D4 2.6, CCSD(T) 2.1 (on 81). Between like-charged cases that differ only in the ion or the ligand, the 1548 changes were off by 55% of their measured mean size, and 90% of the 1221 of a power of ten or more had the right sign. Within one oxidation state, the 563 changes were off by 80% of their measured mean size, and 85% of the 362 of a power of ten or more had the right sign. The check of ωB97M-V, whose marks were 2 powers of ten, 50% and 85%, was missed. "], "members": [{"member": "q = +2", "note": "[Hf(C₆H₄O₂)(H₂O)₆]²⁺ ⇌ [Hf(C₆H₄O₂)(OH)(H₂O)₄]⁺ + H₂O + H⁺.", "ωB97M-V": 2.3, "PBE0-D3(BJ)": -0.2, "r²SCAN-D4": 0.5}, {"member": "q = 0", "note": "[Hf(C₆H₄O₂)(OH)₂(H₂O)₂] ⇌ [Hf(C₆H₄O₂)(OH)₃(H₂O)]⁻ + H⁺.", "ωB97M-V": 5.5, "PBE0-D3(BJ)": 5.3, "r²SCAN-D4": 4.1, "CCSD(T)": 6.1}], "agreement": {"margin": 0.5, "all methods": {"on_each_member's_sign": {"agree": 1, "disagree": 0, "too_close_to_tell": 1}, "on_each_pair's_order": {"agree": 1, "disagree": 0}}, "PBE0-D3(BJ) against ωB97M-V": {"on_each_member's_sign": {"agree": 1, "disagree": 0, "too_close_to_tell": 1}, "on_each_pair's_order": {"agree": 1, "disagree": 0}, "mean_difference": -1.35, "mean_absolute_difference_as_percent_of_the_mean_size": 34.6, "mean_absolute_difference_in_changes_between_members_as_percent_of_their_mean_size": 71.9}, "r²SCAN-D4 against ωB97M-V": {"on_each_member's_sign": {"agree": 1, "disagree": 0, "too_close_to_tell": 1}, "on_each_pair's_order": {"agree": 1, "disagree": 0}, "mean_difference": -1.6, "mean_absolute_difference_as_percent_of_the_mean_size": 41.0, "mean_absolute_difference_in_changes_between_members_as_percent_of_their_mean_size": 12.5}}}, {"quantity": "pKa, with no outer waters", "methods_and_checks": ["Single points in def2-TZVPD and SMD water, with any CCSD(T) in a local approximation (DLPNO) and near its basis limit, on B3LYP-D4's structures and vibrations of the lowest forms that a learned potential proposed, at 25 °C. Each species' form was chosen by ωB97M-V, allowing for outer waters, and so needn't be its lowest without them, or in another method. Against 184 pKa values of complexes and oxoacids that were measured, or follow from measured constants, ωB97M-V's values with no outer waters were 3.7 powers of ten off on average (61% of their mean size), with a mean error of −1.6. The other methods' average misses were: PBE0-D3(BJ) 3.7, r²SCAN-D4 3.6, LC-ωPBE-D3(BJ) 3.8, CCSD(T) 4.3 (on 98). Between like-charged cases that differ only in the ion or the ligand, the 1583 changes were off by 91% of their measured mean size, and 87% of the 1256 of a power of ten or more had the right sign. Within one oxidation state, the 564 changes were off by 118% of their measured mean size, and 85% of the 363 of a power of ten or more had the right sign. The check of ωB97M-V, whose marks were 2 powers of ten, 50% and 85%, was missed. "], "members": [{"member": "q = +2", "note": "[Hf(C₆H₄O₂)(H₂O)₆]²⁺ ⇌ [Hf(C₆H₄O₂)(OH)(H₂O)₄]⁺ + H₂O + H⁺.", "ωB97M-V": -4.3, "PBE0-D3(BJ)": -2.9, "r²SCAN-D4": -2.8, "LC-ωPBE-D3(BJ)": -2.6}, {"member": "q = 0", "note": "[Hf(C₆H₄O₂)(OH)₂(H₂O)₂] ⇌ [Hf(C₆H₄O₂)(OH)₃(H₂O)]⁻ + H⁺.", "ωB97M-V": 3.8, "PBE0-D3(BJ)": 6.4, "r²SCAN-D4": 5.1, "LC-ωPBE-D3(BJ)": 6.5, "CCSD(T)": 6.0}], "agreement": {"margin": 0.5, "all methods": {"on_each_member's_sign": {"agree": 2, "disagree": 0}, "on_each_pair's_order": {"agree": 1, "disagree": 0}}, "PBE0-D3(BJ) against ωB97M-V": {"on_each_member's_sign": {"agree": 2, "disagree": 0}, "on_each_pair's_order": {"agree": 1, "disagree": 0}, "mean_difference": 2.0, "mean_absolute_difference_as_percent_of_the_mean_size": 49.4, "mean_absolute_difference_in_changes_between_members_as_percent_of_their_mean_size": 14.8}, "r²SCAN-D4 against ωB97M-V": {"on_each_member's_sign": {"agree": 2, "disagree": 0}, "on_each_pair's_order": {"agree": 1, "disagree": 0}, "mean_difference": 1.4, "mean_absolute_difference_as_percent_of_the_mean_size": 34.6, "mean_absolute_difference_in_changes_between_members_as_percent_of_their_mean_size": 2.5}, "LC-ωPBE-D3(BJ) against ωB97M-V": {"on_each_member's_sign": {"agree": 2, "disagree": 0}, "on_each_pair's_order": {"agree": 1, "disagree": 0}, "mean_difference": 2.2, "mean_absolute_difference_as_percent_of_the_mean_size": 54.3, "mean_absolute_difference_in_changes_between_members_as_percent_of_their_mean_size": 12.3}}}]}